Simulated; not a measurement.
{"material": "amorphous As₃₅In₁₇Se₄₈", "nominal_atomic_percent": {"As": 35.0, "In": 17.0, "Se": 48.0}, "how_its_cells_were_made": "A learned potential (a NEP) cooled 6 melts of about 100 atoms (starting temperature 1200 K) at 0.7 K/ps, under 0.3 GPa, and another, PET-MAD, annealed them. VASP, in r²SCAN+rVV10 without spin, then relaxed each glass's atoms and volume at 0 K. The melts were cooled under a load, which was chosen to bring six trial glasses near their measured densities. So fast a quench leaves more disorder than a real glass has, and the composition may really crystallise or unmix.", "cell": "Number 6 of 6. One cell's values scatter about the glass's.", "atoms_in_the_cell": {"As": 35, "In": 17, "Se": 48}, "structure": {"method": "A learned potential's quench, last relaxed in r²SCAN+rVV10 by our DFT code.", "cubic_cell_side_angstrom": 14.045, "positions_angstrom": {"As": [[5.79, 9.14, 4.39], [4.32, 12.45, 4.92], [0.62, 0.65, 10.84], [3.24, 10.52, 7.13], [4.09, 8.31, 0.72], [9.68, 6.66, 0.36], [12.46, 0.03, 7.99], [11.26, 5.94, 2.07], [12.78, 4.0, 13.26], [12.31, 1.27, 10.14], [6.33, 13.1, 3.67], [8.77, 4.77, 6.89], [12.89, 6.5, 13.1], [0.21, 3.73, 1.16], [3.9, 1.87, 9.73], [4.71, 3.06, 3.95], [8.34, 7.45, 2.33], [10.92, 10.93, 7.61], [12.8, 8.09, 3.53], [0.9, 7.58, 6.75], [11.82, 3.68, 1.44], [13.23, 1.9, 6.58], [11.92, 0.13, 1.14], [9.51, 5.79, 3.82], [0.85, 6.13, 1.23], [10.29, 0.55, 6.95], [1.73, 2.88, 10.46], [6.08, 4.66, 2.53], [12.97, 0.67, 4.39], [9.09, 12.63, 7.93], [0.76, 6.59, 3.69], [3.33, 8.14, 6.53], [5.6, 10.86, 6.27], [4.83, 0.32, 6.52], [5.17, 12.44, 13.94]], "In": [[1.75, 4.09, 5.92], [8.86, 10.97, 11.08], [9.95, 4.4, 10.31], [8.41, 11.08, 1.65], [8.88, 0.21, 13.31], [0.3, 11.21, 3.05], [13.44, 6.11, 9.58], [4.21, 4.5, 12.65], [1.26, 12.34, 13.4], [1.37, 9.04, 10.89], [5.63, 8.07, 11.49], [11.85, 10.6, 13.97], [8.78, 8.18, 8.38], [8.26, 4.56, 13.67], [2.3, 0.16, 2.38], [3.68, 12.88, 9.83], [6.21, 4.55, 9.49]], "Se": [[3.27, 5.95, 0.9], [12.28, 3.55, 9.32], [13.62, 4.75, 4.62], [9.36, 9.64, 6.31], [0.94, 13.36, 4.58], [6.22, 7.57, 13.96], [1.58, 5.65, 8.1], [6.96, 9.59, 9.83], [8.84, 13.68, 1.79], [6.92, 0.76, 5.35], [13.7, 9.81, 5.07], [1.53, 1.75, 6.91], [9.63, 2.61, 12.59], [2.72, 2.75, 2.6], [5.86, 10.49, 2.31], [10.47, 6.12, 8.01], [3.55, 10.11, 9.52], [0.26, 0.49, 0.49], [11.94, 12.01, 2.19], [5.99, 3.48, 0.41], [9.51, 13.33, 10.2], [11.39, 6.71, 11.19], [7.85, 5.79, 11.25], [3.42, 8.66, 4.18], [4.18, 6.14, 10.55], [3.45, 13.51, 12.48], [5.61, 2.52, 11.26], [0.93, 6.5, 11.8], [13.55, 8.98, 1.39], [2.18, 2.94, 12.79], [3.94, 5.08, 4.97], [13.9, 8.75, 8.62], [8.37, 3.05, 8.57], [9.76, 9.28, 2.96], [11.09, 13.31, 5.03], [5.83, 13.25, 8.43], [1.21, 13.15, 9.11], [4.51, 3.25, 7.89], [6.85, 12.99, 12.24], [8.31, 3.82, 3.04], [13.71, 10.87, 11.98], [6.96, 6.32, 7.4], [9.36, 9.91, 13.42], [10.78, 9.69, 9.7], [11.4, 13.33, 12.96], [5.14, 0.16, 1.64], [2.41, 11.53, 1.58], [3.53, 9.44, 12.67]]}}, "density": {"method": "The volume that VASP's r²SCAN+rVV10 gave after the learned potential's quench.", "known_error": "It was about 4% under the measured density in 32 chalcogenide glasses and films.", "g_per_cm3": 5.01}, "thermal_conductivity": {"method": "Calculated by the harmonic theory of Allen and Feldman, in r²SCAN+rVV10 without spin, by our plane-wave PAW DFT code. That relaxed the cell's atoms again at its volume, to 0.003 eV/Å, and found its force constants by perturbation theory, at 300 eV and Γ. They were interpolated to 4×4×4 wavevectors, with the long-ranged forces of the Born charges. A mode's diffusivity sums its couplings to the others by the heat flux, and we gave that sum's delta function a Gaussian's standard deviation of 0.41 meV, which is four spacings of the lower half of the modes. The modes have Bose–Einstein statistics, and the structure is frozen at every temperature. Anharmonicity, the long free paths of sound waves, any electrons' heat and a film's interfaces are left out.", "known_error": "It usually reads low, and it failed its check on changes. For about 35 chalcogenide glasses and films at room temperature, it gave a median of about 0.75 of the measured value, and 0.6 to 1.15 for eight in ten. Most bulk selenides read about 0.7, as did Ge₂Sb₂Te₅, the best-measured film, while one laboratory's films and two Te-rich glasses mostly read high. It followed the changes among bulk Ge–Ga–Se glasses, but among like tellurides it did worse than assuming none. Other temperatures are unchecked, and many such glasses soften or crystallise below 600 K.", "at_300_k_w_per_m_k": 0.177, "along_x_y_and_z_at_300_k_w_per_m_k": [0.19, 0.164, 0.175], "by_temperature_w_per_m_k": {"100 K": 0.158, "150 K": 0.169, "200 K": 0.173, "250 K": 0.175, "300 K": 0.177, "400 K": 0.178, "500 K": 0.179, "600 K": 0.179}}, "dielectric_response": {"method": "Perturbation theory in r²SCAN+rVV10 by our DFT code, on one shifted k-point, with the ions' part from the harmonic modes at Γ. One soft mode can dominate that part in a cell.", "known_error": "These weren't checked against measurements, and defect levels in a quenched cell's gap can inflate them. In 99 chalcogenide cells the electronic constant was a median 6% above that of a method in VASP, and the static one 9%.", "electronic_dielectric_constant": 9.68, "static_dielectric_constant": 17.7, "mean_born_charges_e": {"As": 0.8, "In": 3.25, "Se": -1.73}}, "run_times": ["r²SCAN+rVV10 relaxation, perturbation theory with a field and Allen–Feldman sums in our DFT code (100 atoms): 1,084 s on 16 vCPUs (AMD EPYC)."]}